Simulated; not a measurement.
{"formula": "BaAgScTe3", "space_group": "Cmcm", "property": "effective masses", "method": {"name": "r²SCAN+rVV10 without spin–orbit coupling or phonons, as the bare bands' conductivity masses, averaged over each edge's carriers at 300 K", "program": "The DFT code and BoltzTraP2 26.3.1", "known_error": "In our tests against HSE06 with spin–orbit coupling, r²SCAN's mean masses were 8% off for the electrons of 12 semiconductors and 13% off for the holes of nine, which were mostly too light."}, "notes": ["A carrier's mass is the harmonic mean over directions.", "The distance to the next band is the least at one k-point, among the states within 0.1 eV of the edge.", "Spin–orbit coupling on its heavy atoms can change the masses markedly.", "Coordinates of k are in the reciprocal axes of the conventional cell.", "The remaining notes are on the crystal's structure and ground state.", "r²SCAN+rVV10 puts Cu's and Ag's filled d levels too high, so such a compound's gap is typically 0.6 to 1.1 eV too narrow, and can close.", "With spin–orbit coupling a gap in r²SCAN+rVV10 is usually too narrow, so it needn't be nearer the real one than the gap without."], "caution": "The crystal's structure or ground state is in some doubt; see the notes after the results.", "structure": {"cell": {"a": 4.415, "b": 14.772, "c": 11.149}, "sites": [["Ag", "4c", 0, 0.4648, 0.25], ["Ba", "4c", 0, 0.7575, 0.25], ["Sc", "4a", 0, 0, 0], ["Te", "4c", 0, 0.0768, 0.25], ["Te", "8f", 0, 0.3653, 0.0419]], "relaxed_in": "r²SCAN+rVV10", "starting_structure": "a calculated one, made by putting other elements into a structure from the Materials Project or the Crystallography Open Database and relaxing it with the learned potential PET-OMat"}, "values": {"electron_mass_mₑ": 0.72, "electron_masses_by_direction_mₑ": {"along a": 0.36, "along b": 1.4, "along c": 1.5}, "electron_density_of_states_mass_mₑ": 0.86, "effective_density_of_conduction_states_at_300_K_per_cm3": 2e+19, "conduction_bottom_at": "zone-boundary point k = (0, 1, 0)", "distance_to_the_next_conduction_band_eV": 0.08, "hole_mass_mₑ": 0.39, "hole_masses_by_direction_mₑ": {"along a": 0.2, "along c": 0.59, "along b": 0.86}, "hole_density_of_states_mass_mₑ": 0.44, "effective_density_of_valence_states_at_300_K_per_cm3": 7.3e+18, "valence_top_at": "Γ", "distance_to_the_next_valence_band_eV": 0.06}, "ground_state": {"method": "r²SCAN+rVV10", "program": "dft", "energy_above_hull_meV_per_atom": 21, "magnetic_order": "none"}, "notes_on_the_results": {"notes": ["The remaining notes are on the crystal's structure and ground state.", "The crystal lies 21 meV per atom above another structure of this formula, one from OQMD in space group Pnma."]}, "run_times": {"this_property": ["r²SCAN+rVV10 single point with band energies, 6 runs (12 atoms, 80 k-points): from 11 s (bands at 40 k-points) to 29 s (bands at 320 k-points) on 16 vCPUs (AMD EPYC), summing to 1.7 min.", "BoltzTraP2, band interpolation and Boltzmann transport (12 atoms, 5 bands, 339 irreducible k-points): 16 s on 4 vCPUs (AMD EPYC).", "Together these used 28 vCPU-minutes."]}}